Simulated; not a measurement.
{"property": "capture of carriers at a defect's level", "host": "Hf₀.₅Zr₀.₅O₂ in hafnia's polar orthorhombic form, with Hf and Zr in alternate (001) planes", "formula": "HfZrO4", "space_group": "Pc", "defect": "Mg on a site of Hf next to Sr on a site of Hf", "symbol": "Mg_Hf–Sr_Hf", "level": "(0/-1)", "method": "Every value is calculated by DFT, and not measured, in our plane-wave PAW DFT code. Each is under its method's name: the screened hybrid HSE06; DD-r²SCAN, which is r²SCAN with a share of 1/ε∞ = 0.205 of unscreened exact exchange; the middle-range hybrid HISS; or plain r²SCAN, whose gap is too narrow. The cell has 144 sites, on r²SCAN's lattice, with one mean-value k-point and smooth cutoffs centred on 510 eV (HSE06 and HISS) and 540 eV (DD-r²SCAN and r²SCAN). Each charge's start came from a search of many sites, shapes and spins in r²SCAN and HSE06, on an earlier build. HSE06 relaxed those starts. To find two states that a downhill path joins, one charge's structure is then given the other charge and relaxed. Each method relaxed both states at those spins, and followed each along the line through the minima, with closed shells kept unpolarised. Lower electronic states were searched for at both minima's structures, and not at the other points. The points take a looser SCF tolerance than the default, which moved a test's energy by under 0.2 meV. Where the carrier leaves its orbital on the defect, the difference of the two curves is extended as a straight line. Levels have Kumagai and Oba's correction (Phys. Rev. B 89, 195205), and count from that method's own band edges. The ions beyond the cell are added, as a second vibration that a point charge displaces, to the relaxation energies, Huang–Rhys factors, light, barriers and cross-sections. Cross-sections follow Alkauskas, Yan and Van de Walle (Phys. Rev. B 90, 075202), on each method's anharmonic curves. All take HSE06's electron–phonon coupling with the bands within 26 meV of the edge, uncorrected for the cell's charge, and a point charge's Sommerfeld factor at HSE06's harmonic mean mass. That analysis is by our own code. There is no spin–orbit coupling, dispersion term, vibrational entropy or narrowing of the gap by vibrations.", "lab_check": {"result": "This kind missed most of the marks that were set before it was compared with measurements. Only its levels passed. The figures are HSE06's, mostly for Si, Ge and GaN, and no gate oxide or silicon nitride was checked.", "levels": "Passed in HSE06 and DD-r²SCAN, and missed in the other two. 55 of 57 were found, and missed by 0.13 eV on average (10% of the gap), and by up to 0.67. DD-r²SCAN's missed by 0.13, HISS's by 0.18 and r²SCAN's by 0.28. Differences within a host missed by 0.14 eV, which is 90% of their mean size, though those over 0.2 eV had the right sign in 93% of pairs. The only three in oxides (Ga₂O₃ and ZnO) were all about 0.4 eV too shallow (34 to 71% of their depth). HSE06's gaps of GaN and AlN are 8% too narrow, and the other hybrids' 5 to 16% too wide. Oxides' gaps may be further off.", "relaxation_energies": "Missed. 20 were too large by 0.17 eV on average (53% of the measured mean), as an offset and not a factor, and the other hybrids' were larger still. In GaN about 0.07 eV of that comes from how the measured ones are defined. Changes within a host were good to 28%, and those over 0.1 eV had the right sign in 96% of pairs. Ten phonon energies were 37% too low, largely as they leave out the ions beyond the cell.", "light": "Missed. All 16 energies were too low, by 0.45 eV on average (17%; DD-r²SCAN's missed by 12% and HISS's by 11%) and by up to 1.3 in ZnO, though changes over 0.2 eV within a host all had the right sign. Ten widths in GaN were within 11% on average, but their order was unreliable.", "cross_sections": "Missed badly. 30 of 44 got a value. The 16 that release under three times their relaxation energy were off by a median factor of 10, and by up to 10⁵. The other 14 were off by a median factor of about 6,000, and by up to 10¹⁰ or more, nearly all too low, as were all 7 at attractive centres.", "barriers": "Missed. The cross-sections' own had a value for only 11, which missed by 0.02 eV on average, or as much as their size. Of the 16 classical barriers on the curves, 8 were under 0.1 eV, and the rest were 0.12 to 2.3 eV. So a high barrier or a small cross-section here doesn't show that the real capture is slow."}, "known_error": "A random sample, of 69 levels of 25 defects, was repeated in HSE06 in a cell about twice as large, at one k-point. In gaps over 2 eV the levels moved by 0.3% of the gap on average, the relaxation energies by 1.5% of their mean and the barriers by 5% of theirs. In narrower gaps those were 1.3%, 7% and 27%, the last mostly in a few cases. Cross-sections typically moved under twofold, but at worst by over 10⁵ (in Ge). By the later, fuller set of those repeats, about one in nine distances between the minima, and one in seven Huang–Rhys factors, moved by 10% or more. Searching 26 crossings in all coordinates changed their barriers by about 20% of their mean, and lowered 5 by over 0.1 eV. In a small cell, VASP's HSE06 repeated 172 sums of the two relaxation energies to 0.3% of their mean in the wider gaps, and to 0.5% in the narrower. In one more it ended in another electronic state, and was 55% higher. A barrier that rests on an extended curve is rough. Searching 61 defects again, with three times the random moves, found a lower state at 7 of their 183 stable charges (4%).", "definitions": "Q is the mass-weighted distance along the straight line from the higher charge's minimum (x = 0) to the lower's (x = 1). A charge's relaxation energy is its energy at the other's structure above its own minimum. Its phonon energy is from the cell's curvature along Q about that minimum, and its Huang–Rhys factor counts the phonons in its relaxation. A barrier on the curves is the least classical energy at which the two states meet, with the carrier at its band's edge. Tunnelling or a crossing off the line can make a real activation energy far lower, and a repulsive centre's field adds to it. Marcus's is (released − λ)²/4λ, for the mean relaxation energy λ, where the two are within twofold. A capture is inverted if it releases more than the final charge's relaxation energy. Light's energies are vertical ones, between the level and that band's edge. They're given where they lie in the gap and both charges keep the carrier on the defect, and don't show that it glows. A width is at half height, for a Gaussian. It takes one vibration along the line for all those in the cell, and so is narrower than they would give wherever soft and stiff ones both take part. A cross-section is for direct capture by many phonons alone, into one final structure, and is the coefficient over √(3kT/m), with the density-of-states mass. It leaves out capture through excited or hydrogen-like states, other vibrations, Auger capture and light, so a real one can be far larger. The carrier is taken to be in its band, though many oxides trap holes by themselves. A host's atom between the sites, with an empty site beside it, has sometimes just swung aside by about 1 Å, with its bonds whole. A small v is a vacancy.", "notes_with_values_in_HSE06_unless_they_name_another_method": ["In this host HSE06 traps a hole with no defect, about 0.35 eV from its band's edge. So a defect binds one only by as much as its level is deeper than that.", "Some of these results are doubtful; see the notes after them."], "band_gap_eV": {"HSE06": 5.62, "DD-r²SCAN": 6.33, "HISS": 6.49, "r²SCAN": 4.47}, "level_above_valence_band_eV": {"HSE06": 1.99, "DD-r²SCAN": 2.14, "HISS": 2.52, "r²SCAN": 0.99}, "distance_between_the_minima_u½Å": {"HSE06": 3.63, "DD-r²SCAN": 3.88, "HISS": 4.43, "r²SCAN": 3.47}, "longest_move_of_an_atom_Å": {"HSE06": 0.56, "DD-r²SCAN": 0.58, "HISS": 0.68, "r²SCAN": 0.52}, "part_of_each_relaxation_energy_from_ions_beyond_the_cell_eV": 0.29, "states": [{"charge": 0, "net_spin_μB": 0, "structure_in_HSE06": "One Mg lies 0.31 Å from a 7-fold site of Hf, with 7 O at 1.99 to 2.52 Å. One Sr lies on a 7-fold site of Hf, with 8 O at 2.35 to 2.99 Å. Those two atoms are 3.85 Å apart. Of the host's other atoms, these have drawn together: O–O from 2.72 to 1.46 Å, O–O from 2.54 to 1.45 Å and Hf–O from 3.28 to 2.51 Å.", "relaxation_is_a_rough_one_from_an_extended_curve_in": "r²SCAN", "relaxation_energy_eV": {"HSE06": 2.79, "DD-r²SCAN": 2.94, "HISS": 3.8, "r²SCAN": 1.84}, "phonon_energy_meV": {"HSE06": 79, "DD-r²SCAN": 78, "HISS": 86, "r²SCAN": 73}, "Huang_Rhys_factor": {"HSE06": 35.0, "DD-r²SCAN": 38.0, "HISS": 44.0, "r²SCAN": 25.0}}, {"charge": -1, "net_spin_μB": 1, "structure_in_HSE06": "One Mg lies on a 7-fold site of Hf, with 6 O at 2.00 to 2.19 Å. One Sr lies on a 7-fold site of Hf, with 8 O at 2.36 to 2.98 Å. Those two atoms are 3.81 Å apart. Of the host's other atoms, these have drawn together: O–O from 2.54 to 1.45 Å and Hf–O from 3.28 to 2.56 Å.", "relaxation_is_a_rough_one_from_an_extended_curve_in": "HSE06, DD-r²SCAN, HISS and r²SCAN", "relaxation_energy_eV": {"HSE06": 4.04, "DD-r²SCAN": 4.16, "HISS": 4.57, "r²SCAN": 3.67}, "phonon_energy_meV": {"HSE06": 37, "DD-r²SCAN": 34, "HISS": 30, "r²SCAN": 38}, "Huang_Rhys_factor": {"HSE06": 100.0, "DD-r²SCAN": 120.0, "HISS": 150.0, "r²SCAN": 93.0}}], "electron_capture": {"reaction": "Mg_Hf–Sr_Hf(0) + e⁻ → Mg_Hf–Sr_Hf(-1)", "centre": "neutral", "energy_released_eV": {"HSE06": 3.63, "DD-r²SCAN": 4.19, "HISS": 3.97, "r²SCAN": 3.48}, "barrier_rests_on_an_extended_curve_in": "HSE06, DD-r²SCAN, HISS and r²SCAN", "barrier_on_the_curves_eV": {"HSE06": 0.02, "DD-r²SCAN": 0.0, "HISS": 0.03, "r²SCAN": 0.0}, "Marcus's_barrier_eV": {"HSE06": 0.0, "DD-r²SCAN": 0.03, "HISS": 0.0, "r²SCAN": 0.05}, "no_cross_section": "No usable electron–phonon coupling was obtained."}, "hole_capture": {"reaction": "Mg_Hf–Sr_Hf(-1) + h⁺ → Mg_Hf–Sr_Hf(0)", "centre": "attractive", "energy_released_eV": {"HSE06": 1.99, "DD-r²SCAN": 2.14, "HISS": 2.52, "r²SCAN": 0.99}, "Marcus's_barrier_eV": {"DD-r²SCAN": 0.14, "HISS": 0.17, "r²SCAN": 0.28}, "no_cross_section": "No usable electron–phonon coupling was obtained."}, "agreement_between_methods": {"the_level_lies": {"in the gap's lower half": "HSE06, DD-r²SCAN, HISS and r²SCAN"}, "the_lower_barrier_on_the_curves_is": {"the electron's": "HSE06, DD-r²SCAN, HISS and r²SCAN"}, "the_electron's_capture_is": {"not inverted": "HSE06, HISS and r²SCAN", "inverted": "DD-r²SCAN"}, "the_hole's_capture_is": {"not inverted": "HSE06, DD-r²SCAN, HISS and r²SCAN"}, "range_of_λ_among_the_hybrids_as_percent_of_its_mean": 21}, "atoms_in_HSE06": {"orbital_that_takes_the_carrier": "By Löwdin's projections at x = 0.4 and one k-point, which can make like atoms differ, it has 46% on O1 (mostly p) and 38% on O6 (mostly p), and 2% on the half of the atoms that is furthest from the defect.", "bonds_and_near_distances_that_change_most_Å_from_0_to_-1": ["O6–O1 1.465 → 2.287", "O1–Sr1 2.978 → 2.496", "O6–Zr2 2.895 → 3.112", "Zr1–O6 2.352 → 2.149", "O13–Mg1 2.521 → 2.703", "O6–Hf1 2.174 → 2.031"], "columns": "atom | place at x = 0, in Å from the defect's middle | move to x = 1, in Å | moments at x = 0 and 1, in μB | Bader charges likewise", "nearest_atoms": ["Mg1 | 1.38 -1.34 0.11 | 0.07 0.16 -0.04 | 0.00 0.01 | 1.76 1.76", "Sr1 | -1.38 1.34 -0.11 | -0.01 0.01 0.01 | 0.00 0.02 | 1.63 1.62", "O1 | 1.31 0.35 -0.94 | -0.56 0.03 -0.03 | 0.00 0.65 | -0.78 -1.00", "O2 | -0.13 -2.12 1.17 | 0.02 0.02 -0.03 | 0.00 0.00 | -1.43 -1.42", "O3 | 2.56 -2.56 1.21 | 0.01 0.03 -0.01 | 0.00 0.00 | -1.42 -1.41", "O4 | 2.41 -2.48 -1.39 | -0.01 -0.04 0.00 | 0.00 0.00 | -1.42 -1.42", "O5 | 1.89 -0.13 1.83 | 0.01 0.03 0.01 | 0.00 0.00 | -1.38 -1.39", "O6 | 2.75 0.10 -0.91 | 0.24 -0.13 0.03 | 0.00 0.26 | -0.80 -1.25", "O7 | -2.83 2.65 1.21 | -0.01 0.01 0.01 | 0.00 0.00 | -1.37 -1.37", "O8 | -0.73 0.51 2.04 | -0.01 0.02 0.02 | 0.00 0.00 | -1.34 -1.34", "O9 | -0.10 2.92 -1.44 | -0.03 0.07 0.00 | 0.00 0.00 | -1.40 -1.39", "O10 | -3.01 2.64 -1.44 | -0.01 0.01 -0.01 | 0.00 0.00 | -1.38 -1.38", "O11 | -0.03 2.95 1.22 | -0.01 0.01 0.01 | 0.00 0.00 | -1.38 -1.38", "O12 | -2.42 -0.80 -0.88 | 0.03 0.01 -0.01 | 0.00 0.00 | -0.75 -0.75", "O13 | -0.38 -2.20 -1.48 | -0.05 -0.08 -0.05 | 0.00 0.00 | -1.38 -1.35", "Zr1 | 3.58 -1.18 -2.70 | -0.01 0.05 0.07 | 0.00 0.01 | 2.74 2.75", "Zr2 | 1.12 1.65 -2.73 | -0.06 -0.03 0.05 | 0.00 0.00 | 2.73 2.74", "Hf1 | 3.97 1.71 -0.09 | -0.04 -0.10 -0.03 | 0.00 0.01 | 2.77 2.77", "O14 | 5.54 0.53 -0.84 | 0.12 0.03 0.02 | 0.00 0.01 | -1.38 -1.38"]}, "curves_in_HSE06": {"columns": "x | Q in u½Å | the cell's energy in eV above its own minimum, of Mg_Hf–Sr_Hf(0) | of Mg_Hf–Sr_Hf(-1). Brackets mark a point that the curve leaves out, as one charge's electrons are changing their state there or before it, and a dash one that wasn't obtained.", "points": ["-0.40 | -1.43 | 2.667 | (5.987)", "-0.22 | -0.81 | 0.631 | (3.947)", "-0.15 | -0.55 | 0.265 | (3.579)", "0.00 | 0.00 | 0.000 | (3.307)", "0.20 | 0.73 | 0.275 | 2.189", "0.40 | 1.45 | 0.853 | 1.070", "0.60 | 2.18 | 1.500 | 0.415", "0.80 | 2.90 | 2.078 | 0.093", "1.00 | 3.63 | 2.501 | 0.000", "1.24 | 4.50 | (2.834) | 0.113", "1.56 | 5.67 | (3.271) | 0.580", "1.88 | 6.83 | – | 1.423", "2.18 | 7.92 | – | 2.635"]}, "host_crystal": {"primitive_cell_Å": ["0.0000 5.0511 0.0000", "-0.0077 0.0000 5.0781", "5.2654 0.0000 -0.0080"], "supercell_matrix": [[-2, 1, -1], [1, -2, -1], [-1, -2, 1]], "nearest_image_Å": 12.5, "means_over_directions_in_r²SCAN": {"optical_permittivity": 4.88, "static_permittivity": 23.6, "mean_longitudinal_optical_phonon_meV": 83}, "masses_of_one_band_and_valley_in_HSE06": {"electron": {"density_of_states": 1.8, "harmonic_mean": 1.8}, "hole": {"density_of_states": 2.5, "harmonic_mean": 1.7}}}, "notes_on_the_results": {"notes_with_values_in_HSE06_unless_they_name_another_method": ["At the other charge's structure Mg_Hf–Sr_Hf(0) has a lower electronic state than the one whose values are given: by 0.67 eV in HSE06 (net spin 2 μB), 1.01 eV in DD-r²SCAN (net spin 2 μB) and 1.41 eV in HISS (net spin 2 μB).", "This Mg_Hf–Sr_Hf(-1) lies 0.70 eV above the lowest that was found at that charge, and so is metastable. The level between the two charges' lowest states is at 1.30 eV from the valence band's edge.", "In HISS an atom moves by over 0.6 Å, so one straight vibration describes the change only roughly."]}, "run_times": ["HSE06 relaxation and search for lower electronic states in our DFT code, 4 runs (144 atoms): 31 to 58 s each on one H100.", "HSE06 in our DFT code: both charges' relaxations, the points of both curves, and the searches for lower electronic states (144 atoms): 286 s on one H100.", "HSE06 relaxation of the perfect supercell, and band edges in the primitive cell, in our DFT code (144 atoms): 24 s on one H200.", "DD-r²SCAN in our DFT code: both charges' relaxations, the points of both curves, and the searches for lower electronic states (144 atoms): 391 s on one H100.", "DD-r²SCAN relaxation of the perfect supercell, and band edges in the primitive cell, in our DFT code (144 atoms): 24 s on one H200.", "HISS in our DFT code: both charges' relaxations, the points of both curves, and the searches for lower electronic states (144 atoms): 418 s on one H100.", "HISS relaxation of the perfect supercell, and band edges in the primitive cell, in our DFT code (144 atoms): 34 s on one H200.", "r²SCAN in our DFT code: both charges' relaxations, the points of both curves, and the searches for lower electronic states (144 atoms): 1,771 s on 32 vCPUs (AMD EPYC 9755).", "r²SCAN relaxation of the perfect supercell, and band edges in the primitive cell, in our DFT code (144 atoms): 17 s on 32 vCPUs (AMD EPYC)."]}